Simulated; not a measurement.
{"formula": "Sr2PbO4", "space_group": "Pbam", "property": "Seebeck coefficient against doping and temperature", "of": {"carriers": "electrons"}, "method": {"name": "Boltzmann equation at a constant relaxation time, on HSE06's bands with spin–orbit coupling, as our own script fitted them to its levels and r²SCAN's", "program": "The DFT code and BoltzTraP2 26.3.1", "known_error": "In our only tests with gaps over 1 eV in r²SCAN, on three oxides and TiCoSb, whose gaps reach 2.2 eV, it fell short of all 14 measured coefficients, typically by a third. Our checks add no k-points between the lines that a note describes, so a value can occasionally be off by several times what they show, above all where many bands cross near an edge, as in a supercell."}, "notes": ["Each mass is that of one parabolic band with as many electrons and the same conductivity or Seebeck coefficient.", "The values without an axis are for grains of all orientations side by side.", "While one sign of carrier conducts, the coefficient depends on how the relaxation time changes with energy, and not on its length. The second set of values has scattering in proportion to the density of states, which in doped crystals missed measurements by more, nearly always falling short, and sometimes had the wrong sign.", "The highest power factor is sought among the dopings of 10¹⁷ to 10²¹ per cm³ that give the coefficient the carriers' own sign, and leave the Fermi level within 0.5 eV of the gap.", "Doping only moves the Fermi level in the static crystal's bands, which is crude at 10²¹ per cm³. Phonon drag and polarons are left out, and whether the crystal can be so doped or so heated isn't calculated.", "The remaining notes are on the crystal's structure and ground state.", "The gap in r²SCAN is typically 20 to 30% too narrow, by our tests."], "caution": "The crystal's structure or ground state is in some doubt; see the notes after the results.", "values": {"net_doping_per_cm3": [1e+18, 1e+19, 1e+20, 1e+21], "seebeck_coefficient_microvolt_per_K": {"300 K": [-377, -189, -57, null], "600 K": [-468, -273, -107, null], "900 K": [-522, -326, -147, null]}, "seebeck_coefficient_with_scattering_by_density_of_states_microvolt_per_K": {"300 K": [-330, -148, -33, null], "600 K": [-418, -226, -69, null], "900 K": [-469, -274, -100, null]}, "seebeck_coefficient_by_axis_microvolt_per_K": {"a": {"300 K": [-375, -188, -56, null], "600 K": [-466, -271, -105, null], "900 K": [-519, -323, -144, null]}, "b": {"300 K": [-376, null, -56, null], "600 K": [-467, -272, -105, null], "900 K": [-520, -324, -145, null]}, "c": {"300 K": [-378, -190, -58, null], "600 K": [-470, -275, -109, null], "900 K": [-525, -329, -150, null]}}, "conductivity_over_relaxation_time_1e18_per_ohm_m_s": {"300 K": [0.069, 0.68, 6.4, null], "600 K": [0.066, 0.66, 6.2, null], "900 K": [0.063, 0.63, 6.0, null]}, "conductivity_over_relaxation_time_by_axis_1e18_per_ohm_m_s": {"a": {"300 K": [0.062, 0.61, 5.5, null], "600 K": [0.058, 0.58, 5.4, null], "900 K": [0.055, 0.55, 5.2, null]}, "b": {"300 K": [0.061, null, 5.5, null], "600 K": [0.058, 0.58, 5.4, null], "900 K": [0.055, 0.55, 5.2, null]}, "c": {"300 K": [0.084, 0.83, 8.0, null], "600 K": [0.082, 0.81, 7.8, null], "900 K": [0.079, 0.79, 7.6, null]}}, "fermi_level_above_the_conduction_band_bottom_eV": {"300 K": [-0.05, 0.03, 0.18, null], "600 K": [-0.15, -0.02, 0.17, null], "900 K": [-0.28, -0.09, 0.15, null]}, "conductivity_mass_in_electron_masses": {"300 K": [0.41, 0.41, 0.44, null], "600 K": [0.43, 0.43, 0.46, null], "900 K": [0.44, 0.45, 0.47, null]}, "seebeck_mass_in_electron_masses": {"300 K": [0.4, 0.41, 0.41, null], "600 K": [0.41, 0.41, 0.42, null], "900 K": [0.42, 0.42, 0.42, null]}, "highest_power_factor_over_relaxation_time_1e10_W_per_m_K2_s": {"300 K": 2.6, "600 K": 7.3, "900 K": 13}, "doping_at_that_power_factor_per_cm3": {"300 K": 2e+19, "600 K": 6e+19, "900 K": 1e+20}, "seebeck_coefficient_at_that_power_factor_microvolt_per_K": {"300 K": -130, "600 K": -135, "900 K": -137}, "gap_of_these_bands_eV": 2.64}, "structure": {"cell": {"a": 6.168, "b": 10.132, "c": 3.512}, "sites": [["Sr", "4g", 0.0742, 0.3191, 0], ["Pb", "2b", 0, 0, 0.5], ["O", "4g", 0.2247, 0.0508, 0], ["O", "4h", 0.1329, 0.8072, 0.5]], "relaxed_in": "r²SCAN", "starting_structure": "a measured one from the Crystallography Open Database"}, "ground_state": {"method": "r²SCAN", "program": "dft", "energy_above_hull_meV_per_atom": 0, "magnetic_order": "none"}, "notes_on_the_results": {"notes": ["The bands are r²SCAN's, corrected by a fit to HSE06's own levels at 54 k-points. Near the edges the fit misses a point that is left out of it by about 13 meV, on average.", "The bands have a gap of 2.64 eV, against a gap of 1.88 eV in r²SCAN with spin–orbit coupling.", "Within 0.3 eV of their bottom, the conduction bands have minima at Γ (one valley).", "The sums count the calculated bands' states within 1.2 eV of the band edges, with BoltzTraP2's limit on the Fermi function's argument (fd._FD_XMAX) set to 60. For the second set, our script finds the mean squared velocity at each energy in bins of 0.005 meV, on up to eight randomly shifted k-meshes.", "BoltzTraP2 interpolated the bands from 486 k-points that symmetry leaves distinct, and misses further points near the edges by about 1 meV. The crystal's lattice planes lie up to 10.1 Å apart, so each k-point near a band edge was put on a line of 12 across the zone, at right angles to those planes. As a check, the sums were repeated with lines of half as many, and with a Fourier series that is smoother from one line to the next, each time with other random shifts. That changes the given tables of Seebeck coefficients and conductivities by 4% or less, with a coefficient's size taken as at least 86 μV/K and at most 500. Any that it changes by over 5%, or doesn't give, is null, as is an axis's coefficient wherever its conductivity is. So is any mass or power factor that rests on one, or itself changes by over 10%, or whose best doping isn't settled.", "A Seebeck coefficient is also null where the Fermi level would lie over 0.5 eV beyond the gap, which wasn't calculated.", "The remaining notes are on the crystal's structure and ground state.", "Learned potentials relaxed some other structures of this formula and put them higher, and DFT didn't calculate them, so one may still be lower."]}, "run_times": {"this_property": ["r²SCAN+SOC single point with band energies, 6 runs (14 atoms, 48 k-points): from 8 s (bands at 12 k-points) to 31 s (bands at 126 k-points) on 16 vCPUs (AMD EPYC), summing to 92 s.", "Gaussian-process model of a hybrid's correction to the bands, 4 runs: 1 to 4 s each on 4 vCPUs (AMD EPYC), summing to 9 s.", "HSE06+SOC single point with band energies, 3 runs (14 atoms, 30 k-points, light settings): from 71 s (bands at 18 k-points) to 84 s (bands at 12 k-points) on 16 vCPUs (AMD EPYC), summing to 3.8 min.", "r²SCAN+SOC single point with band energies, 3 runs (14 atoms, 48 k-points): from 54 s (bands at 106 k-points) to 60 s (bands at 107 k-points) on 16 vCPUs (Intel Xeon), summing to 2.8 min.", "BoltzTraP2, band interpolation and Boltzmann transport, 3 runs (14 atoms, 14 bands): from 15 s (486 irreducible k-points) to 26 s (321 irreducible k-points) on 4 vCPUs (AMD EPYC), summing to 66 s.", "BoltzTraP2, band interpolation and search for valleys (14 atoms, 14 bands, 173 irreducible k-points): 3 s on 4 vCPUs (AMD EPYC).", "Together these used 2.3 vCPU-hours."]}}